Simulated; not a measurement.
{"formula": "KHF2", "space_group": "I4/mcm", "property": "point defect", "of": {"defect": "S on F's site"}, "method": {"name": "HSE06 supercell at one k-point, with the atoms held where r²SCAN left them after a search in PBEsol, and corrected for its size", "program": "VASP 6.6.1, with our DFT code for the band gap and the permittivities, and pydefect 0.10.1 for the correction"}, "notes": ["Charges from +3 to −1 were calculated, in a supercell of 64 atoms whose images lie 10.4 Å apart. There, at one mean-value k-point, away from Γ, VASP relaxed 16 defect structures with PBEsol, and then, with r²SCAN, the best at each charge that the defect held. A relaxation stops, often at its first step in the second functional, once it is predicted to gain under 4 meV more in the first or 8 meV in the second, and that gain is counted. One that runs out of steps may have up to 50 meV left. The size correction (after Kumagai and Oba) uses a static permittivity of 4.5 to 6.9 by axis.", "The remaining notes are on the crystal's structure and ground state.", "The gap of a halide in r²SCAN is typically 25 to 35% too narrow, by our tests."], "caution": "Some of these results are doubtful; see the notes after them.", "structure": {"cell": {"a": 5.615, "c": 6.731}, "sites": [["K", "4a", 0, 0, 0.25], ["H", "4d", 0, 0.5, 0], ["F", "8h", 0.1434, 0.6434, 0]], "relaxed_in": "r²SCAN", "starting_structure": "a measured one from the Crystallography Open Database"}, "values": {"host_band_gap_eV": 9.4, "stable_charges": [3, 2, 1, 0, -1], "further_charges_may_be_stable": true, "transition_levels": [{"charges": "+3/+2", "above_valence_band_eV": 3.16, "below_conduction_band_eV": 6.24}, {"charges": "+2/+1", "above_valence_band_eV": 3.31, "below_conduction_band_eV": 6.09}, {"charges": "+1/0", "above_valence_band_eV": 4.14, "below_conduction_band_eV": 5.26}, {"charges": "0/-1", "above_valence_band_eV": 5.24, "below_conduction_band_eV": 4.16}]}, "ground_state": {"method": "r²SCAN", "program": "our DFT code", "energy_above_hull_meV_per_atom": 0, "magnetic_order": "none"}, "notes_on_the_results": {"notes": ["VASP then ran HSE06 on five of the defect's structures and on the perfect cell, with the atoms held. Those are the states that were stable in r²SCAN or might become so, and the hybrid hasn't tested any other charge. The valence-band top is the perfect cell's highest level, moved by r²SCAN's step from its k-point to the true top, and the gap of 9.4 eV is HSE06's by our DFT code.", "As the Fermi level rises through the gap, the defect's charge goes from +3 to +2, then +1, then 0, then −1. (+3/+2) lies 3.16 eV above the valence-band top and 6.24 eV below the conduction-band bottom. (+2/+1) lies 3.31 eV above the valence-band top and 6.09 eV below the conduction-band bottom. (+1/0) lies 4.14 eV above the valence-band top and 5.26 eV below the conduction-band bottom. (0/−1) lies 5.24 eV above the valence-band top and 4.16 eV below the conduction-band bottom.", "Counting from the valence-band top, the study from r²SCAN's energies, in the same gap, has (+3/+2) at 2.98 eV; (+2/+1) at 3.21 eV; (+1/0) at 3.90 eV; (0/−1) at 5.26 eV.", "At a charge of −1, it has 1 H at 1.37 Å, where F had 1 H at 1.14 Å, and one F atom has moved 0.7 Å away from the defect's site. At a charge of 0, with one unpaired electron and 84% of the atoms' spin on one S, it has 1 H at 1.55 Å, where F had 1 H at 1.14 Å. At a charge of +1, it has 1 H at 1.59 Å and 1 F at 1.71 Å, where F had 1 H at 1.14 Å, and lies 0.4 Å off the site, and one H atom has moved 1.1 Å off its site. At a charge of +2, with one unpaired electron and 78% of the atoms' spin on one S, it has 1 F at 1.62 Å, where F had 1 H at 1.14 Å (of which 1 H is now 3.87 Å away), and lies 0.5 Å off the site, and one H atom has moved 3.6 Å away from the defect's site. At a charge of +3, it has 2 F at 1.66 Å, where F had 1 H at 1.14 Å (of which 1 H is now 3.63 Å away), and lies 0.9 Å off the site, and one H atom has moved 3.6 Å away from the defect's site.", "At a charge of +3, HSE06 leaves a force of 0.8 eV/Å, net of any in the perfect cell, on an atom, so that state might gain up to some tenths of an eV by relaxing.", "No charge more positive than +3 was calculated, though it may reach one, so a level may be missing. Only the nearest neighbours are listed, so longer bonds may be left out.", "The charge +2 is stable by only 0.07 eV, which is within this method's error, so it may not be stable at all. HSE06 often makes so wide a gap too narrow, by a few tenths of an eV or, in the widest, by over 2 eV, so levels may lie further from one edge or both than is given, and one just inside the true gap may be missed."], "on_the_method": {"known_error": "Only two deep acceptors' levels were checked, which were 0.06 and 0.13 eV deeper than measured."}}, "run_times": {"this_property": ["Our DFT code, r²SCAN single point (8 atoms, 5×5×5 k-mesh): 5 s on 4 vCPUs (AMD EPYC).", "Our DFT code, HSE06 single point with band energies, 2 runs (8 atoms, 75 k-points): 11 s (bands at 1 k-point) and 13 s (bands at 2 k-points) on 16 vCPUs (AMD EPYC).", "Our DFT code, r²SCAN single point with band energies (8 atoms, 6×6×6 k-mesh, bands at 4 k-points): 6 s on 4 vCPUs (AMD EPYC).", "Our DFT code, r²SCAN DFPT Γ-point phonons, permittivity and Born charges with their ground state (8 atoms, 5×5×5 k-mesh, further k-points of its own for the field's response): 14 s on 16 vCPUs (AMD EPYC).", "pydefect, finite-size charge corrections, 22 runs: 2 to 3 s each on 4 vCPUs (AMD EPYC), summing to 51 s.", "Its runs, timed or not, include those on the perfect crystal, and the semilocal search for the defect's structures."]}}